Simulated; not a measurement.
{"title": "Selective deposition: Mo(CO)₆ [hexacarbonylmolybdenum] on a layer of the inhibitor AcOH [acetic acid] on bare W(110)", "layer": {"each_molecule_binds_by": "AcOH → C₂H₃O₂* + ½ H₂", "molecules_in_the_full_cell": 11, "molecules_per_nm2": 7.4, "note": "The layer is taken as given here, whether or not it would form and last at a process's temperature."}, "notation": "A star marks what is bound to the surface, and an inhibitor's group is written as its formula in square brackets.", "series": [{"series": "Selective deposition: Mo(CO)₆ [hexacarbonylmolybdenum] on a layer of AcOH [acetic acid] on each surface", "what_changes": "the surface"}, {"series": "Selective deposition: each precursor on a layer of AcOH [acetic acid] on bare W(110)", "what_changes": "the precursor"}, {"series": "Selective deposition: Mo(CO)₆ [hexacarbonylmolybdenum] on a layer of each inhibitor on bare W(110)", "what_changes": "the inhibitor"}], "method": {"slab": "The slab was cut from the bulk crystal, with 4 atomic layers. The lowest 2 are held at the bulk's places. Its pattern was then repeated in a wider cell. Learned potentials proposed the layer's packing. For this record DFT relaxed all but the 42 held atoms of the slab's 161 (W₈₄C₂₂H₃₃O₂₂), in a periodic cell of 12.94 by 12.94 Å at 118° (1.48 nm²) that is 30 Å high. Those atoms and that height are the full layer's.", "dft": "Plane-wave PAW DFT, with a cutoff of 540 eV (around which the plane waves fade out), a 2×2 mesh of k-points shifted from Γ by 0.5 and 0.5 of a step, Gaussian smearing of 0.2 eV and a dipole correction. Each gas is one molecule in a box, at the same cutoff. Structures were converged on r²SCAN+rVV10's own forces, to 0.05 eV/Å, or at worst 0.1, unless a doubt says otherwise, by our optimiser, in which a learned potential only chooses the next point. Each energy is then a single point with a search for lower electronic states, magnetic ones included. The values in optB88-vdW and rev-vdW-DF2 are such single points on r²SCAN+rVV10's structures, and not those methods' own minima or saddles.", "search": "The structures were proposed by the potential PET-MAD (PET-MAD-S 1.6, learned from r²SCAN without spin), with D3(BJ) added. For binding, the whole precursor was dropped on the layer from up to 32 starts, and the lowest were briefly annealed with the layer. A reaction's own start counts as bound too, unless the potential's way in to it has a hump that would hinder it. A lower start behind such a hump is noted, or listed as a reaction if it binds by over 1.8 eV. Each search's energies count from the lowest, in DFT, of a few forms of the layer alone, among them any lower one that it had itself made. These reactions were searched, unless a note says otherwise: the sort that is fastest on the clean face and up to two others, at the roomiest places that the layer leaves, and the likeliest of a few sorts of attack on the inhibitor. For each, the precursor was lowered into the layer from up to 32 starts, held with its bonds half made, and annealed. The lowest structures were climbed to saddles, or scanned along those bonds. Where the top was low, the precursor was also drawn back out by stages, to look for a higher point on its way in. DFT then converged the best path's top and its products, but didn't follow the path between them. A saddle has a negative curvature in DFT along the reacting bonds, and may have soft unstable motions besides. Where none was reached, the top is a structure that springs held, without the springs' energy, which can lie above or below the true saddle. Where the way in has a top too, the values are for the one whose free energy at 500 K is estimated to be higher, and each rate takes whichever is higher by its own method and temperature. A second learned potential also annealed some of the best structures, and its structure is used where DFT found that clearly lower. A lower pose or path, or another reaction altogether, may exist.", "warnings": "The optimiser's points go through the program's interface for dynamics, which can warn of a trajectory's energy whenever the search jumps to an unrelated structure. A real change of electronic state at a given structure shows against its single point, and is then listed as a doubt.", "states": "All of these are r²SCAN+rVV10's, unless a key names another method. An atom's number is its place in the cell, and a bonded neighbour is any atom within about 1.3 times the sum of the covalent radii, which at a saddle can be a mere contact. Energies count from the surface before the step, with any arriving gas far away. The dipole is the whole cell's, and is positive where its positive end is on top. The room above a site is the mean distance to the inhibitors' nearest heavy atom from points 1.5, 3 and 4.5 Å above it, each counted up to 6 Å. Positions are those of the precursor and the atoms that hold it, with the vacuum along +z.", "rates": "Rates are by transition-state theory, from each named method's energies on r²SCAN+rVV10's structures, with a value for each temperature. The spread is the range of the methods' logarithms. rev-vdW-DF2 and optB88-vdW are close kin, so their agreement shows little. Gases are ideal, with their translation, rigid rotation, symmetry number and spin. Estimated vibrations come from a rule of ours, which turns a gas's rigid motions into soft vibrations and is fitted to calculated ones, so their prefactors are only typical ones. On 919 calculated states, most of them outside that fit, it misses the free energy's thermal part by 12% on average (about 13-fold in a rate at 280 °C), and by far more with bulky ligands, so it's shifted to match a like calculated state where there is one. For a bulky precursor that is bonded or reacting on an insulator's layer, that shift instead comes from fits of ours to how tightly its structure is held, made on about 4,000 calculated states. With each face left out in turn, they miss those states' thermal part by 5% on average (about threefold in a rate at 250 °C). They're less sure in the most crowded states, and at a top that is no saddle. On a conductor's layer the same fits are used, and are less sure, since they were made on insulators. They're corrected there by half of their mean miss on the clean face, for that precursor or else for others. Every site is taken to cover 0.2 nm², to match the calculated one, to ignore its neighbours and to trap each molecule that strikes it while it's empty. Desorption follows from that by detailed balance. “At once” marks a constant over kT/h, about 10¹³ s⁻¹, where this theory fails and no spread is given. A reaction's rate is how fast an unreacted site is converted for good, if that were its only reaction. A product can fall back until its by-product leaves, or until a further step uses it up, which is assumed to take a second. Only the time that a site spends unreacted is counted, so a rate can exceed that step's. The rate includes the wait for a molecule, so it can't exceed the collisions, and methods that all reach that limit may still differ on the barrier. Tunnelling, other conformers and a weakly bound molecule's free gliding are left out, so the spread isn't the whole error. These are single steps on an ideal face, and not rates of growth."}, "known_errors": ["This method's transition states missed our check against measurements: r²SCAN+rVV10 put 18 of 19, mostly of small molecules on silicon and metals, lower against the gas than experiments do, and was off by 0.38 eV on average (76% of their mean size, or 3.7 decades in a rate at 250 °C), and rev-vdW-DF2 by 0.30 eV (59%). A second check judged r²SCAN+rVV10's mean errors by pass marks that we fixed beforehand. Its measurements are mostly of small molecules, and its desorptions mostly of weakly bound ones, near 200 K. The 55 free-energy barriers to desorption from metals were 22% off, mostly too high, which passes, but is no better than guessing one value for all (rev-vdW-DF2 was 30% off, mostly too low, and misses). Without Au and Ag r²SCAN+rVV10's error is 32%, which would miss. The 31 on bare oxides and graphite were 18% off, which passes (rev-vdW-DF2 was 29% off, and misses). The 20 prefactors of desorption were 1.5 decades off, mostly too high, which only just passes, but is no better than guessing one value for all. The 16 free-energy barriers to a first reaction on metals were 26% off, mostly too low, which misses (rev-vdW-DF2 was 26% off, mostly too low, and misses). The 14 free-energy barriers to a layer's decomposition on metals were 51% off, mostly too high, which misses, and is no better than guessing one value for all (rev-vdW-DF2 was 50% off, and misses). The worst was four times too high, in a perfect layer that left its fragments no free site, and 3 more layers gave no value. The 10 chances that a precursor reacts at a collision were 4.2 decades off, too high in 8, which misses, and is no better than guessing one value for all (rev-vdW-DF2 was 4.0 decades off, too high in 8, and misses). About half of those references are our estimates from the dose that saturates a face, whereas the calculation is for its best site. The 12 chances that H₂ or CH₄ reacts at a collision with a metal were 1.6 decades off, too high in 12, which passes (rev-vdW-DF2 was 1.0 decades off, too high in 10, and passes). The 43 full layers' densities were 27% off, which misses. On metals the outcome was right for 42 of 43 molecules that react on heating, and 18 of 27 that leave whole, which misses. Another 5 of its slowest cases hadn't ended. No rate was checked for a precursor of Mo, Ru or Hf, on a native oxide, or for any precursor on a layer.", "The layer is one packing in a small periodic cell, on an ideal slab, and a missing molecule repeats in every cell. A real layer has a range of gaps, and boundaries and dirt, and can spread aside to make room. A co-reactant can also change it, as by hydrolysing a silane's remaining ligands. So these numbers don't say whether a real film grows. No barrier in a layer has been checked against a measurement.", "Forty cases on layers were searched again, from another seed and with twice the effort. In r²SCAN+rVV10, 76 bound states moved by 0.06 eV on average (5% of the binding), and three were lower by 0.2 to 0.9 eV. 126 reactions' tops moved by 0.15 eV (13% of their mean distance from the gas's level): 12 were lower by 0.2 to 1.3 eV, and 14 higher by 0.2 to 1.0. So the fastest rate at 250 °C moved over a hundredfold on 17 of 75 faces. Both searches share their potentials and their rules for sites, and can miss the same path.", "Outside the rates, energies are electronic ones, extrapolated to no smearing, with no zero-point, thermal or entropy terms and no spin–orbit coupling. They hold for this slab and coverage, and the slab's size wasn't varied for this case.", "These are calculated steps on ideal slabs, and no forecast of whether or where a film grows, even where the methods agree. A rule that we built on such steps called 22 of 50 published cases of selective deposition rightly (44%), where always saying “no selectivity” gets 25."], "on_the_full_layer": {"the_layer_alone": {"room_above_the_roomiest_site_Å": 1.1, "work_function_eV": 2.82, "dipole_e_Å": 1.8}, "binding": {"value": {"quantity": "adsorption energy of the whole precursor, which is negative where it binds", "eV": {"r²SCAN+rVV10": -0.39, "optB88-vdW": -0.48, "rev-vdW-DF2": -0.31}, "agreement": "The slab's 3 methods with dispersion agree on the sign, and span 0.17 eV, or 44% of r²SCAN+rVV10's value."}, "held_by": "no bond or hydrogen bond, going by distances", "shortest_distances_Å": {"its O to an inhibitor's H": 2.58}, "height_of_its_Mo_above_the_undisturbed_layer's_highest_heavy_atom_Å": 4.4, "bader_charge_of_the_bound_molecule_e": -0.07}, "reactions": [{"sort": "scission of its Mo–CO bond", "equation": "Mo(CO)₆ → Mo(CO)₅* + CO*"}, {"sort": "an attack at a lone pair of the inhibitor's O", "equation": "[C₂H₃O₂]* + Mo(CO)₆ → [C₂H₃O₂]Mo(CO)₅* + CO", "outcome": "DFT converged a saddle, which in the learned potential leads from the whole precursor to the products. On the way in between the inhibitors, the potential found no hump that lay above both its own top of the reaction and a level 1.1 eV under the gas.", "values": [{"quantity": "energy of the saddle, from the layer and the gas apart", "eV": {"r²SCAN+rVV10": 0.96, "optB88-vdW": 0.84, "rev-vdW-DF2": 1.1}, "agreement": "The slab's 3 methods with dispersion agree on the sign, and span 0.26 eV, or 27% of r²SCAN+rVV10's value."}, {"quantity": "barrier, from the bound precursor to the saddle", "eV": {"r²SCAN+rVV10": 1.35, "optB88-vdW": 1.32, "rev-vdW-DF2": 1.41}, "agreement": "The slab's 3 methods with dispersion span 0.09 eV, or 7% of r²SCAN+rVV10's value."}, {"quantity": "reaction energy with all the products on the surface, from the layer and the gas apart", "eV": {"r²SCAN+rVV10": 0.18, "optB88-vdW": 0.06, "rev-vdW-DF2": 0.33}, "agreement": "The slab's 3 methods with dispersion agree on the sign, and span 0.27 eV, or 150% of r²SCAN+rVV10's value."}, {"quantity": "reaction energy with its last product in the gas, from the layer and the gas apart", "eV": {"r²SCAN+rVV10": 0.32, "optB88-vdW": 0.25, "rev-vdW-DF2": 0.46}, "agreement": "The slab's 3 methods with dispersion agree on the sign, and span 0.21 eV, or 66% of r²SCAN+rVV10's value."}], "states": [{"state": "the reaction's top", "energy_eV": 0.96, "lengths_Å": {"Mo162–O150": 3.16, "Mo162–C163": 2.99}, "height_of_its_Mo_above_the_undisturbed_layer's_highest_heavy_atom_Å": 3.1, "bonded_neighbours_Å": {"O150": "C149 1.24", "Mo162": "C169 1.93, C173 2.03, C171 2.04, C167 2.05, C165 2.05", "C163": "O164 1.13"}, "bader_charges_e": {"O150": -1.26, "Mo162": 1.43, "C163": 1.14}, "work_function_eV": 3.85, "dipole_e_Å": 0.96}, {"state": "the products on the surface", "energy_eV": 0.18, "lengths_Å": {"Mo162–O150": 2.35, "Mo162–C163": 5.08}, "height_of_its_Mo_above_the_undisturbed_layer's_highest_heavy_atom_Å": 2.5, "bonded_neighbours_Å": {"O150": "C149 1.27, Mo162 2.35", "Mo162": "C169 1.96, C165 2.03, C173 2.04, C171 2.05, C167 2.05, O150 2.35", "C163": "O164 1.12"}, "bader_charges_e": {"O150": -1.27, "Mo162": 1.49, "C163": 1.2}, "work_function_eV": 4.08, "dipole_e_Å": 0.77}, {"state": "the surface without what leaves", "energy_eV": 0.32, "lengths_Å": {"Mo162–O150": 2.36}, "height_of_its_Mo_above_the_undisturbed_layer's_highest_heavy_atom_Å": 2.5, "bonded_neighbours_Å": {"O150": "C149 1.26, Mo162 2.36", "Mo162": "C169 1.96, C167 2.04, C171 2.04, C173 2.04, C165 2.04, O150 2.36"}, "bader_charges_e": {"O150": -1.26, "Mo162": 1.48}, "work_function_eV": 4.11, "dipole_e_Å": 0.75}], "positions_Å": {"the reaction's top": "C149 4.80 4.95 16.11; O150 5.48 5.64 16.89; Mo162 4.95 5.90 19.99; C163 7.51 4.60 19.16; O164 8.33 4.08 19.73; C165 5.04 3.91 20.46; O166 5.01 2.80 20.77; C167 6.65 6.42 21.02; O168 7.50 6.77 21.70; C169 4.09 6.18 21.70; O170 3.57 6.35 22.71; C171 4.67 7.89 19.65; O172 4.42 9.01 19.59; C173 3.05 5.64 19.31; O174 1.92 5.57 19.12"}}], "rates": {"celsius": [150, 250, 350], "gas_pressure_Pa": 10, "log10_collisions_with_a_site_per_second": [4.2, 4.2, 4.1], "the_whole_molecule": {"vibrations": "estimated", "entropy_of_adsorption_J_per_mol_K_at_250_C_and_1_bar": -162, "desorption": {"log10_rate_constant_per_second": {"r²SCAN+rVV10": ["at once", "at once", "at once"], "rev-vdW-DF2": ["at once", "at once", "at once"], "optB88-vdW": [12.1, 12.9, "at once"]}}, "log10_share_of_sites_taken_if_it_did_not_react": {"r²SCAN+rVV10": [-8.9, -9.6, -10.1], "rev-vdW-DF2": [-9.9, -10.4, -10.7], "optB88-vdW": [-7.9, -8.8, -9.4], "spread": [2.0, 1.6, 1.3]}}, "reactions": [{"equation": "Mo(CO)₆ → Mo(CO)₅* + CO*"}, {"equation": "[C₂H₃O₂]* + Mo(CO)₆ → [C₂H₃O₂]Mo(CO)₅* + CO, where the inhibitor's group is in square brackets", "vibrations": "estimated", "over_its_transition_state_from_the_bound_molecule": {"log10_prefactor_per_second_at_250_C": 11.8, "arrhenius_activation_energy_eV_at_250_C": {"r²SCAN+rVV10": 1.25, "rev-vdW-DF2": 1.31, "optB88-vdW": 1.23}, "log10_rate_constant_per_second": {"r²SCAN+rVV10": [-3.1, -0.3, 1.7], "rev-vdW-DF2": [-3.8, -0.8, 1.2], "optB88-vdW": [-2.8, 0.0, 1.9], "spread": [1.0, 0.8, 0.7]}}, "log10_reverse_rate_constant_per_second": {"r²SCAN+rVV10": [3.1, 4.8, 6.0], "rev-vdW-DF2": [3.3, 5.0, 6.2], "optB88-vdW": [3.1, 4.8, 6.0], "spread": [0.2, 0.2, 0.2]}, "desorption_of_its_by_product": "at once", "log10_chance_that_a_colliding_molecule_reacts_before_it_leaves": {"r²SCAN+rVV10": [-16.2, -14.0, -12.5], "rev-vdW-DF2": [-17.8, -15.3, -13.6], "optB88-vdW": [-14.8, -12.9, -11.6], "spread": [3.0, 2.4, 2.0]}, "log10_rate_per_site_per_second_if_it_were_the_only_reaction": {"r²SCAN+rVV10": [-12.0, -9.9, -8.4], "rev-vdW-DF2": [-13.7, -11.2, -9.5], "optB88-vdW": [-10.6, -8.8, -7.4], "spread": [3.1, 2.4, 2.1]}}]}}, "on_the_layer_with_one_molecule_missing": {"the_layer_alone": {"room_above_the_roomiest_site_Å": 2.4, "work_function_eV": 2.43, "dipole_e_Å": 2.13}, "binding": {"value": {"quantity": "adsorption energy of the whole precursor, which is negative where it binds", "eV": {"r²SCAN+rVV10": -0.37, "optB88-vdW": -0.46, "rev-vdW-DF2": -0.31}, "agreement": "The slab's 3 methods with dispersion agree on the sign, and span 0.15 eV, or 41% of r²SCAN+rVV10's value."}, "held_by": "no bond or hydrogen bond, going by distances", "shortest_distances_Å": {"its O to an inhibitor's H": 2.63}, "height_of_its_Mo_above_the_undisturbed_layer's_highest_heavy_atom_Å": 4.4, "bader_charge_of_the_bound_molecule_e": -0.13}, "reactions": [{"sort": "scission of its Mo–CO bond", "equation": "Mo(CO)₆ → Mo(CO)₅* + CO*", "outcome": "Its products didn't keep their bonds as DFT relaxed them."}, {"sort": "an attack at a lone pair of the inhibitor's O", "equation": "[C₂H₃O₂]* + Mo(CO)₆ → [C₂H₃O₂]Mo(CO)₅* + CO", "outcome": "DFT converged a saddle, which in the learned potential leads from the whole precursor to the products. On the way in between the inhibitors, the potential found no hump that lay above both its own top of the reaction and a level 1.1 eV under the gas.", "values": [{"quantity": "energy of the saddle, from the layer and the gas apart", "eV": {"r²SCAN+rVV10": 1.69, "optB88-vdW": 1.54, "rev-vdW-DF2": 1.79}, "agreement": "The slab's 3 methods with dispersion agree on the sign, and span 0.25 eV, or 15% of r²SCAN+rVV10's value."}, {"quantity": "barrier, from the bound precursor to the saddle", "eV": {"r²SCAN+rVV10": 2.05, "optB88-vdW": 2.0, "rev-vdW-DF2": 2.1}, "agreement": "The slab's 3 methods with dispersion span 0.10 eV, or 5% of r²SCAN+rVV10's value."}, {"quantity": "reaction energy with all the products on the surface, from the layer and the gas apart", "eV": {"r²SCAN+rVV10": 0.76, "optB88-vdW": 0.61, "rev-vdW-DF2": 0.89}, "agreement": "The slab's 3 methods with dispersion agree on the sign, and span 0.28 eV, or 37% of r²SCAN+rVV10's value."}, {"quantity": "reaction energy with its last product in the gas, from the layer and the gas apart", "eV": {"r²SCAN+rVV10": 0.91, "optB88-vdW": 0.79, "rev-vdW-DF2": 1.01}, "agreement": "The slab's 3 methods with dispersion agree on the sign, and span 0.22 eV, or 24% of r²SCAN+rVV10's value."}], "states": [{"state": "the reaction's top", "energy_eV": 1.69, "lengths_Å": {"Mo155–O87": 2.71, "Mo155–C156": 2.8}, "height_of_its_Mo_above_the_undisturbed_layer's_highest_heavy_atom_Å": 2.8, "bonded_neighbours_Å": {"O87": "C86 1.25", "Mo155": "C164 1.93, C166 2.04, C158 2.04, C160 2.05, C162 2.05", "C156": "O157 1.14"}, "bader_charges_e": {"O87": -1.26, "Mo155": 1.49, "C156": 1.12}, "work_function_eV": 3.95, "dipole_e_Å": 0.89}, {"state": "the products on the surface", "energy_eV": 0.76, "lengths_Å": {"Mo155–O87": 2.26, "Mo155–C156": 5.01}, "height_of_its_Mo_above_the_undisturbed_layer's_highest_heavy_atom_Å": 2.3, "bonded_neighbours_Å": {"O87": "C86 1.26, Mo155 2.26", "Mo155": "C164 1.96, C166 2.03, C160 2.04, C162 2.05, C158 2.05, O87 2.26", "C156": "O157 1.13"}, "bader_charges_e": {"O87": -1.28, "Mo155": 1.51, "C156": 1.2}, "work_function_eV": 4.1, "dipole_e_Å": 0.76}, {"state": "the surface without what leaves", "energy_eV": 0.91, "lengths_Å": {"Mo155–O87": 2.26}, "height_of_its_Mo_above_the_undisturbed_layer's_highest_heavy_atom_Å": 2.3, "bonded_neighbours_Å": {"O87": "C86 1.26, Mo155 2.26", "Mo155": "C164 1.96, C166 2.03, C160 2.03, C162 2.05, C158 2.05, O87 2.26"}, "bader_charges_e": {"O87": -1.28, "Mo155": 1.51}, "work_function_eV": 4.14, "dipole_e_Å": 0.73}], "positions_Å": {"the reaction's top": "C86 1.20 11.57 15.89; O87 1.75 11.70 17.00; Mo155 1.20 11.33 19.63; C156 2.16 13.88 19.03; O157 2.30 14.87 19.58; C158 2.39 12.20 21.04; O159 2.96 12.55 21.97; C160 -0.31 12.67 19.92; O161 -1.18 13.39 20.12; C162 2.73 9.97 19.44; O163 3.59 9.22 19.45; C164 0.61 10.41 21.22; O165 0.25 9.85 22.16; C166 -0.20 10.09 18.83; O167 -1.06 9.34 18.68"}}], "rates": {"celsius": [150, 250, 350], "gas_pressure_Pa": 10, "log10_collisions_with_a_site_per_second": [4.2, 4.2, 4.1], "the_whole_molecule": {"vibrations": "estimated", "entropy_of_adsorption_J_per_mol_K_at_250_C_and_1_bar": -162, "desorption": {"log10_rate_constant_per_second": {"r²SCAN+rVV10": ["at once", "at once", "at once"], "rev-vdW-DF2": ["at once", "at once", "at once"], "optB88-vdW": [12.2, "at once", "at once"]}}, "log10_share_of_sites_taken_if_it_did_not_react": {"r²SCAN+rVV10": [-9.2, -9.8, -10.2], "rev-vdW-DF2": [-9.9, -10.4, -10.7], "optB88-vdW": [-8.0, -8.9, -9.5], "spread": [1.9, 1.5, 1.2]}}, "reactions": [{"equation": "[C₂H₃O₂]* + Mo(CO)₆ → [C₂H₃O₂]Mo(CO)₅* + CO, where the inhibitor's group is in square brackets", "vibrations": "estimated", "over_its_transition_state_from_the_bound_molecule": {"log10_prefactor_per_second_at_250_C": 11.6, "arrhenius_activation_energy_eV_at_250_C": {"r²SCAN+rVV10": 1.96, "rev-vdW-DF2": 2.0, "optB88-vdW": 1.91}, "log10_rate_constant_per_second": {"r²SCAN+rVV10": [-11.7, -7.3, -4.2], "rev-vdW-DF2": [-12.2, -7.7, -4.6], "optB88-vdW": [-11.1, -6.8, -3.8], "spread": [1.1, 0.9, 0.8]}}, "log10_reverse_rate_constant_per_second": {"r²SCAN+rVV10": [1.1, 3.1, 4.6], "rev-vdW-DF2": [1.3, 3.3, 4.7], "optB88-vdW": [1.0, 3.1, 4.5], "spread": [0.3, 0.2, 0.2]}, "desorption_of_its_by_product": "at once", "log10_chance_that_a_colliding_molecule_reacts_before_it_leaves": {"r²SCAN+rVV10": [-25.1, -21.2, -18.6], "rev-vdW-DF2": [-26.3, -22.3, -19.4], "optB88-vdW": [-23.3, -19.8, -17.4], "spread": [3.0, 2.5, 2.0]}, "log10_rate_per_site_per_second": {"r²SCAN+rVV10": [-20.9, -17.1, -14.5], "rev-vdW-DF2": [-22.2, -18.1, -15.3], "optB88-vdW": [-19.1, -15.7, -13.3], "spread": [3.1, 2.4, 2.0]}}]}, "notes_on_the_results": {"doubts": ["The precursor reacts much more slowly here than on the full layer. That layer's easiest path was tried here too, less the missing molecule, and did worse than there. A real gap has full layer around it, so this doesn't show that it blocks better."]}}, "run_times": ["annealing of the layer with the learned potential PET-MAD and D3(BJ), 2 runs (154 to 161 atoms): 414 to 1,145 s each on 16 vCPUs (AMD EPYC).", "search for the precursor's poses on the layer with the learned potential PET-MAD and D3(BJ), 2 runs (167 to 174 atoms): 662 to 762 s each on 16 vCPUs (AMD EPYC).", "search for the precursor's reaction in the layer with the learned potential PET-MAD and D3(BJ), 4 runs (167 to 174 atoms): 1,304 to 2,887 s each on 16 vCPUs (AMD EPYC, Intel Xeon).", "r²SCAN+rVV10 relaxation of a molecule in the DFT code, with the learned potential PET-MAD choosing the steps, 2 runs (2 to 13 atoms): 14 to 85 s each on 8 vCPUs (AMD EPYC).", "r²SCAN+rVV10 single point of a molecule in the DFT code, with a search for lower electronic states, 2 runs (2 to 13 atoms): 18 to 46 s each on 8 vCPUs (AMD EPYC).", "r²SCAN+rVV10 relaxation, with the learned potential PET-MAD choosing the steps, 13 runs (154 to 174 atoms): 95 to 2,544 s each on 16 vCPUs (AMD EPYC, Intel Xeon).", "anneals by molecular dynamics, and relaxations with a learned potential, and not DFT, 5 runs (167 to 174 atoms): 141 to 216 s each on one shared H100.", "r²SCAN+rVV10 single point, with a search for lower electronic states, 14 runs (154 to 174 atoms): 1,146 to 4,615 s each on 16 vCPUs (AMD EPYC, Intel Xeon).", "r²SCAN+rVV10 held relaxation, with the learned potential PET-MAD choosing the steps (174 atoms): 586 s on 16 vCPUs (AMD EPYC).", "r²SCAN+rVV10 search for a saddle in the DFT code, with the learned potential PET-MAD choosing the steps, 5 runs (167 to 174 atoms): 614 to 10,686 s each on 16 vCPUs (AMD EPYC, Intel Xeon).", "rev-vdW-DF2 single point, with a search for lower electronic states, 11 runs (154 to 174 atoms): 656 to 2,368 s each on 16 vCPUs (AMD EPYC, Intel Xeon).", "optB88-vdW single point, with a search for lower electronic states, 11 runs (154 to 174 atoms): 704 to 3,102 s each on 16 vCPUs (AMD EPYC, Intel Xeon).", "rev-vdW-DF2 single point of a molecule in the DFT code, with a search for lower electronic states, 2 runs (2 to 13 atoms): 12 to 25 s each on 8 vCPUs (AMD EPYC).", "optB88-vdW single point of a molecule in the DFT code, with a search for lower electronic states, 2 runs (2 to 13 atoms): 10 to 25 s each on 8 vCPUs (AMD EPYC)."]}